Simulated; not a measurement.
{"subject": "A step of wet etching: the Cd–Se bond of Cd(OH)(H₂O)₂–SeH, attacked in water by OH⁻, with 3 further water molecules", "context": "The cluster is a free molecule that stands for one site of CdSe, with no lattice to hold it. A metal starts with at most four neighbours here, fewer than it has in many solids, and so may react far more easily than its film. Its levels include its uptake of water, which is taken to be fast, so they aren't like for like with a nonmetal's. It can take up only the case's own few waters, which it shares with any second metal, so it may still have too few. The etchant is met in TMAH, KOH and ammonia baths. Clusters and etchants are crossed systematically, so this needn't be a workable etch, and one step's rate isn't a film's etch rate.", "cluster_smiles": "[OH][Cd:1](<-[OH2])(<-[OH2])[SeH:2]", "etchant_smiles": "[OH-:3]", "numbered_atoms": "1 is the centre, 2 leaves it, and 3 or an atom like it attacks. Protons on N, O, S and halogens are free to move, so the names are of the starting forms.", "total_charge": -1, "method": {"search": "A learned potential (OrbMol-v2), with a correction for the solvent that we fitted to DFT, searched at random for the complexes, intermediates and saddles, with protons passing directly or by way of the other molecules. It kept only paths on which the named etchant breaks the named bond, though a water may bind the centre too, and which leave the cluster's other bonds whole. So an attack by another of the molecules, on another bond or on a capping group may be faster. Most of that search ran on a quicker network that we taught to copy the potential, which then refined the lowest. A second search tried more of the waters on each metal, and other ways of sharing them and their protons, at the minima and saddles of the likelier paths, and a third did so again at those that then seemed to decide the barrier. DFT converged those that seemed clearly lower, and ωB97M-V chose among them. B3LYP-D4 binds each of a metal's ligands about 10 kJ/mol more weakly than ωB97M-V. That, and its liking for H₃O⁺, were then allowed for in choosing those forms, the paths and the side wells. All structures are closed shells, so no path by way of radicals, or of the solid's own electrons and holes, was searched.", "structures_and_vibrations": "B3LYP-D4 in PySCF, in a C-PCM continuum of water with SMD's radii (but at least 2 Å for metals), then converged the lowest candidates, followed each saddle downhill to both its ends by relaxations in short steps, and gave the vibrations, by differences of its forces. Its basis is def2-SVP on H to F, and def2-TZVP on heavier atoms without the main groups' f functions, with diffuse functions on N, chalcogens and halogens. Every structure, vibration and energy here is from DFT or beyond. ", "energies": "Final energies are single points by PySCF, in the def2-TZVPD basis with density fitting, in SMD's continuum of water at 25 °C, with SMD18's radii for Br and I and at least 2 Å for each metal. Elements past Kr have def2's scalar-relativistic core potentials, and there is no other relativity, no spin–orbit coupling and no counterpoise correction. The second continuum is C-PCM, with 1.2 times the van der Waals radii (1.32 Å for H, and at least 2.4 Å for metals) and no surface tensions. The values in a vacuum are on the same structures. There most ions with two or more negative charges don't bind their last electrons, which only the basis holds in. CCSD(T) is a composite estimate of its basis limit in a vacuum, with ωB97M-V's solvation energy added: Hartree–Fock in quadruple zeta, MP2's correlation extrapolated from triple and quadruple zeta (both by PySCF), and Psi4's DLPNO-CCSD(T) less its local MP2 in triple zeta, with its normal cut-offs, but for a tight one on pairs and looser ones on triples. The bases are jun-cc-pV(n+d)Z for H, B to F and Al to Cl, cc-pwCVnZ for the d block, and aug-cc-pwCVnZ less its highest diffuse shell for the heavier p block, with core potentials from Cu on. The d block's outer cores and the heavier p block's d shells are correlated, and other cores are frozen. On 14 small reactions of ours, the local approximation was 0.014 eV (0.6% of their mean size) from canonical CCSD(T) on average, and at most 0.04 eV (3%), and bound every complex a little too weakly.", "charges_and_bond_orders": "Charges, Wiberg's bond orders (both in intrinsic atomic orbitals) and frontier levels are ωB97M-V's in SMD. Atoms are numbered by their lines in that point's own structure, and angles are in degrees.", "free_energies": "A free energy adds to each method's energy the zero-point and thermal terms of a rigid rotor and harmonic oscillator, with Grimme's free-rotor entropy for soft modes, at 1 mol/L. Each state is the lowest arrangement that was found for it, with no symmetry number or entropy of conformers, so values are for one bond. Changes of conformer and of hydrogen bonds, the moves of protons away from an intermediate's centre or within the reactants' and products' complexes, and a metal's uptake of water are all taken to be fast.", "barriers_and_rates": "The barrier is the largest rise in free energy along the path, from the separate reactants, their complex, or any intermediate that is reached before that rise's top. B3LYP-D4, with estimated thermal terms, judges which minima off the path are so reached. But where such a minimum seemed deep enough to raise the barrier, and its way in lay within about 30 kJ/mol of that top, ωB97M-V at 25 °C settles it for all methods. Every method's barrier is along the path that is lowest by ωB97M-V, which needn't be its own lowest. Rates are Eyring's, with no tunnelling or recrossing. The continuum is that of pure water at 25 °C at every temperature, which is a rough stand-in for a hot or concentrated bath, and its own entropy is counted in the energy. Bringing molecules together costs a gas's entropy here, so a barrier from the separate reactants probably grows too fast with temperature, by roughly 15 kJ/mol in 100 K, and these rates give no reliable activation energy."}, "known_errors": "These calculations missed their check against measurements, in every method. On 31 measured rates of molecules in water, ωB97M-V's barriers are 13 kJ/mol (17%) off on average, which is over a hundredfold in rate. It orders 49 of 53 clearly different pairs of molecules' rates rightly, but its differences are about as far off as the measured ones are large. Against 19 etch rates of Si, Ge and their compounds, each taken as one site's barrier, it's 27 kJ/mol (30%) off, and orders only 16 of 21 clear pairs rightly, so it doesn't predict selectivities. Its 22 activation energies are 30 kJ/mol (51%) too low on average. No molecule tested an oxidation, fluoride's attack on Si, or any bond of Si or Ge but Si–O, and nothing tested HfO₂, ZrO₂, a low-k film or any III–V compound but AlN. For metals, ωB97M-V's barriers are 15 kJ/mol (29%) too low on average for eight exchanges on dissolved Al and Ga. Against nine etch rates of metals' oxides they are 44 (54%) too low, and order only 8 of 14 clear pairs rightly. Water's own path also runs in such a bath, so a barrier above water's doesn't mean that this etchant slows the step. In our own tests, three new searches in place of the one, with an earlier and less thorough way of following them up, moved 102 barriers by 4 kJ/mol (6%) on average, 13 of them by over 10, and by at most 26. Converging and vibrating the structures again in a triple-zeta basis on every atom moved 21 smaller cases' barriers by 1.2 kJ/mol (1.4%) on average, and by at most 4. The forces leave out the grid's response. Adding it, on a finer grid, moved 34 structures' free energies by 0.3 kJ/mol on average (0.4% of a typical barrier), and by at most 3.", "separate_reactants": {"about": "The zero of every level is the cluster alone at 1 mol/L, and the etchant together with its waters at 1 mol/L, each in the continuum. Its metal has taken up no more water there, so the other levels include any that it then binds.", "cluster": {"centre": "Cd2", "centre's_charge": 1.43, "centre's_neighbours": [{"atoms": "Cd2–Se5", "group": "SeH, which leaves", "length_ang": 2.551, "bond_order": 0.45, "charge": -0.75}, {"atoms": "Cd2–O1", "group": "OH", "length_ang": 2.111, "bond_order": 0.25, "charge": -1.2, "hydrogen_bonds_accepted": 0, "angle_from_the_leaving_atom": 150}, {"atoms": "Cd2–O3", "group": "OH₂", "length_ang": 2.425, "bond_order": 0.06, "charge": -0.81, "hydrogen_bonds_accepted": 0, "angle_from_the_leaving_atom": 106}, {"atoms": "Cd2–O4", "group": "OH₂", "length_ang": 2.416, "bond_order": 0.06, "charge": -0.81, "hydrogen_bonds_accepted": 0, "angle_from_the_leaving_atom": 107}], "highest_filled_eV": -8.669, "lowest_empty_eV": 0.51, "imaginary_modes_counted_as_real_per_cm": ["85i", "64i"]}, "etchant_with_its_waters": {"molecules": "OH⁻ + 3 H₂O", "highest_filled_eV": -9.85}}, "mechanism": "hydrolysis, in which the metal's uptake of water isn't counted as a step of its own", "lowest_path_found": [{"point": "the reactants' complex", "molecules": "CdSeH₅O₃⁻ + 4 H₂O", "free_energy_at_25_C_kJ_per_mol": {"ωB97M-V": -20.1, "PBE0-D3(BJ)": -23.7, "r²SCAN-D4": -30.3, "LC-ωPBE-D3(BJ)": -13.3, "ωB97M-V in C-PCM": -47.6}, "energy_without_thermal_terms_by_ωB97M-V_kJ_per_mol": -112.5, "centre": "Cd2", "centre's_charge": 1.44, "centre's_neighbours": [{"atoms": "Cd2–Se5", "group": "SeH, which leaves", "length_ang": 2.585, "bond_order": 0.4, "charge": -0.78}, {"atoms": "Cd2–O1", "group": "OH", "length_ang": 2.215, "bond_order": 0.16, "charge": -1.04, "hydrogen_bonds_accepted": 2, "angle_from_the_leaving_atom": 124}, {"atoms": "Cd2–O3", "group": "OH₂", "length_ang": 2.422, "bond_order": 0.07, "charge": -0.86, "hydrogen_bonds_accepted": 0, "angle_from_the_leaving_atom": 111}, {"atoms": "Cd2–O4", "group": "OH", "length_ang": 2.201, "bond_order": 0.17, "charge": -1.06, "hydrogen_bonds_accepted": 2, "angle_from_the_leaving_atom": 126}]}, {"point": "saddle 1", "what": "Between the two ends of its descents, Cd2–Se5 breaks.", "unstable_mode_per_cm": "88i", "that_mode_mostly_changes": ["Cd2–Se5"], "free_energy_at_25_C_kJ_per_mol": {"ωB97M-V": 37.7, "PBE0-D3(BJ)": 38.4, "r²SCAN-D4": 31.2, "LC-ωPBE-D3(BJ)": 44.0, "ωB97M-V in C-PCM": 24.4}, "energy_without_thermal_terms_by_ωB97M-V_kJ_per_mol": -48.1, "centre": "Cd2", "centre's_charge": 1.53, "centre's_neighbours": [{"atoms": "Cd2–Se5", "group": "SeH, which leaves", "length_ang": 3.707, "bond_order": 0, "charge": -0.89}, {"atoms": "Cd2–O1", "group": "OH", "length_ang": 2.153, "bond_order": 0.23, "charge": -1.01, "hydrogen_bonds_accepted": 2, "angle_from_the_leaving_atom": 92}, {"atoms": "Cd2–O3", "group": "OH₂", "length_ang": 2.394, "bond_order": 0.08, "charge": -0.83, "hydrogen_bonds_accepted": 0, "angle_from_the_leaving_atom": 152}, {"atoms": "Cd2–O4", "group": "OH", "length_ang": 2.109, "bond_order": 0.29, "charge": -1.18, "hydrogen_bonds_accepted": 0, "angle_from_the_leaving_atom": 86}, {"atoms": "Cd2–O8", "group": "OH₂", "length_ang": 2.352, "bond_order": 0.1, "charge": -0.85, "hydrogen_bonds_accepted": 0, "angle_from_the_leaving_atom": 63}], "other_imaginary_modes_counted_as_real_per_cm": ["30i"]}, {"point": "the products' complex", "molecules": "CdH₆O₄ + SeH⁻ + 3 H₂O", "free_energy_at_25_C_kJ_per_mol": {"ωB97M-V": 25.9, "PBE0-D3(BJ)": 24.4, "r²SCAN-D4": 19.5, "LC-ωPBE-D3(BJ)": 29.3, "ωB97M-V in C-PCM": 14.0}, "energy_without_thermal_terms_by_ωB97M-V_kJ_per_mol": -54.6, "centre": "Cd2", "centre's_charge": 1.54, "centre's_neighbours": [{"atoms": "Cd2–Se5", "group": "SeH, which leaves", "length_ang": 4.416, "bond_order": 0, "charge": -0.85}, {"atoms": "Cd2–O1", "group": "OH", "length_ang": 2.114, "bond_order": 0.28, "charge": -1.09, "hydrogen_bonds_accepted": 1}, {"atoms": "Cd2–O3", "group": "OH₂", "length_ang": 2.35, "bond_order": 0.09, "charge": -0.85, "hydrogen_bonds_accepted": 0}, {"atoms": "Cd2–O4", "group": "OH", "length_ang": 2.142, "bond_order": 0.24, "charge": -1.01, "hydrogen_bonds_accepted": 2}, {"atoms": "Cd2–O7", "group": "OH₂", "length_ang": 2.361, "bond_order": 0.09, "charge": -0.85, "hydrogen_bonds_accepted": 0}]}], "barrier": {"at_25_C_kJ_per_mol": {"ωB97M-V": 57.8, "PBE0-D3(BJ)": 62.1, "r²SCAN-D4": 61.6, "LC-ωPBE-D3(BJ)": 57.3, "ωB97M-V in C-PCM": 72.0}, "range_over_the_methods_kJ_per_mol": 14.7, "that_range_as_percent_of_ωB97M-V's_barrier": 25, "by_ωB97M-V_it_runs": "from the reactants' complex to saddle 1", "its_parts_by_ωB97M-V_kJ_per_mol": {"energy_in_a_vacuum": 127.8, "the_continuum": -63.3, "zero_point_energy": -4.7, "thermal_enthalpy": 1.5, "minus_T_times_entropy": -3.5}, "the_same_rise_by_the_structures'_B3LYP-D4_kJ_per_mol": 62.8}, "rates": [{"celsius": 25, "barrier_by_ωB97M-V_kJ_per_mol": 57.8, "log10_of_the_rate_per_second_with_1_mol_per_L_of_etchant": {"ωB97M-V": 2.7, "PBE0-D3(BJ)": 1.9, "r²SCAN-D4": 2.0, "LC-ωPBE-D3(BJ)": 2.8, "ωB97M-V in C-PCM": 0.2}}, {"celsius": 80, "barrier_by_ωB97M-V_kJ_per_mol": 57.5, "log10_of_the_rate_per_second_with_1_mol_per_L_of_etchant": {"ωB97M-V": 4.4, "PBE0-D3(BJ)": 3.7, "r²SCAN-D4": 3.8, "LC-ωPBE-D3(BJ)": 4.4, "ωB97M-V in C-PCM": 2.3}}], "net_reaction": {"about": "That bond's reaction with the neutral reagent, between separate molecules in the continuum with no explicit water, each at 1 mol/L but for water, which is pure. Against eight measured equilibria, ωB97M-V's net reactions are 28 kJ/mol (109%) too favourable for the four in which HF replaces a borate's OH, and 6 (47%) off on average for the rest.", "smiles": "O + [OH][Cd](<-[OH2])(<-[OH2])[SeH] >> [OH][Cd]([OH])(<-[OH2])<-[OH2] + [SeH2]", "free_energy_at_25_C_kJ_per_mol": {"ωB97M-V": 86.1, "PBE0-D3(BJ)": 94.0, "r²SCAN-D4": 85.1, "LC-ωPBE-D3(BJ)": 86.3, "CCSD(T)": 86.3, "ωB97M-V in C-PCM": 93.1}, "energy_without_thermal_terms_by_ωB97M-V_kJ_per_mol": 111.5}, "starts_in_the_search": 9969, "series": ["Cd(OH)(H₂O)₂ bound to a chalcogen, in which what changes is the group that leaves", "Cd(OH)(H₂O)₂–SeH with each etchant"], "structures_ang": {"the separate cluster": ["O -1.978 -0.094 1.441", "Cd -0.299 -0.751 0.345", "O 1.043 1.238 0.693", "O -1.027 0.287 -1.712", "Se 1.343 -2.600 -0.281", "H -2.199 -0.763 2.105", "H 0.652 1.797 1.385", "H 1.923 1.005 1.032", "H -1.322 1.201 -1.564", "H -0.291 0.363 -2.340", "H 2.155 -1.682 -1.102"], "the reactants' complex": ["O 0.050 1.283 -1.361", "Cd -1.110 1.322 0.525", "O 0.768 0.528 1.831", "O -2.059 -0.663 0.478", "Se -2.134 3.458 1.560", "O -0.984 -1.140 -1.941", "O 2.298 0.391 -0.450", "O -0.157 -2.061 1.677", "O 1.297 -2.226 -0.765", "H -0.018 2.127 -1.830", "H 1.484 0.523 1.153", "H 0.525 -0.428 1.925", "H -1.523 -1.104 -1.106", "H -2.988 -0.626 0.748", "H -1.167 4.348 0.893", "H -0.586 -0.229 -1.941", "H 1.494 0.827 -0.898", "H 3.084 0.869 -0.753", "H -0.964 -1.615 1.280", "H 0.398 -2.258 0.889", "H 0.487 -1.935 -1.251", "H 1.805 -1.392 -0.664"], "saddle 1": ["O -0.697 -0.524 1.506", "Cd 0.465 -1.530 -0.001", "O 2.536 -0.788 0.941", "O 0.835 -3.416 -0.870", "Se -2.286 -1.228 -2.468", "O 0.078 2.413 -0.249", "O 1.131 1.243 2.086", "O 0.666 0.137 -1.648", "O -2.324 1.064 0.121", "H -1.052 -1.155 2.149", "H 2.248 0.032 1.415", "H 3.146 -0.490 0.248", "H 0.198 -3.502 -1.596", "H 0.509 2.180 0.602", "H -2.237 -0.594 -3.800", "H -0.844 2.076 -0.138", "H 0.370 0.581 2.029", "H 1.159 1.561 3.000", "H 0.511 1.011 -1.199", "H -0.185 -0.070 -2.102", "H -2.432 0.563 -0.716", "H -1.794 0.435 0.692"], "the products' complex": ["O -2.711 -1.408 0.206", "Cd -0.644 -1.126 -0.133", "O -0.004 0.076 1.782", "O 1.297 -1.924 -0.563", "Se -0.150 3.205 0.568", "O 2.562 -0.857 1.509", "O -0.493 0.693 -1.629", "O -3.308 1.159 0.755", "O 1.964 -0.198 -2.460", "H -3.120 -1.716 -0.617", "H -0.062 1.032 1.534", "H 0.962 -0.133 1.841", "H 1.277 -2.876 -0.736", "H 2.176 -1.373 0.740", "H -1.516 3.704 0.811", "H 2.815 -1.522 2.167", "H -0.435 1.501 -1.060", "H 0.411 0.567 -2.012", "H -3.116 0.204 0.532", "H -2.447 1.607 0.681", "H 2.730 0.302 -2.141", "H 1.812 -0.915 -1.774"]}, "run_times": ["search by a learned potential (OrbMol-v2) plus a model of solvation, 7 runs (11 to 22 atoms): 85 to 1,283 s each on 16 vCPUs (AMD EPYC, Intel Xeon).", "convergence of saddles, with the descents to their ends, by B3LYP-D4 in C-PCM water, in PySCF (22 atoms): 594 s on 8 vCPUs (AMD EPYC).", "relaxation of the lowest candidates by B3LYP-D4 in C-PCM water, in PySCF, 3 runs (22 atoms): 347 to 504 s each on 8 vCPUs (AMD EPYC, Intel Xeon).", "vibrations by B3LYP-D4 in C-PCM water, in PySCF, 3 runs (22 atoms): 433 to 575 s each on 16 vCPUs (AMD EPYC).", "def2-TZVPD single points in PySCF, in four functionals in SMD water, and in ωB97M-V also in C-PCM and a vacuum, 9 runs (3 to 22 atoms): 17 to 910 s each on 4 vCPUs (AMD EPYC).", "relaxation of the lowest candidates by B3LYP-D4 in C-PCM water, in PySCF, 6 runs (3 to 11 atoms): 12 to 311 s each on 4 vCPUs (AMD EPYC).", "vibrations by B3LYP-D4 in C-PCM water, in PySCF, 5 runs (3 to 11 atoms): 7 to 289 s each on 4 vCPUs (AMD EPYC).", "search by a learned potential (OrbMol-v2) plus a model of solvation, 2 runs (3 atoms): 10 to 13 s each on 4 vCPUs (AMD EPYC)."]}